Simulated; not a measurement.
{"formula": "Ba2FeCmO6", "space_group": "Fm-3m", "property": "plasma frequency and Fermi velocity", "method": {"name": "r²SCAN+U (U = 2.5 eV on Fe)", "program": "The DFT code and BoltzTraP2 26.3.1", "known_error": "In our tests on 28 metals, its plasma frequencies missed the measured ones by 13% in the median and were mostly too high, most of all in the magnets Fe and FeSn, at 1.7 and 2.6 times the measured."}, "notes": ["BoltzTraP2 interpolated the bands from 328 irreducible k-points. The sums over the Fermi surface are at 300 K, without spin–orbit coupling. The plasma frequency is Drude's, unscreened. All electrons are taken to have one mean free path λ, which isn't calculated. Correlations that make electrons heavier are left out.", "In reality an actinide's 5f bands are much changed by spin–orbit coupling and by correlation, which are left out, so these figures are only a rough guide wherever those bands reach the Fermi level.", "These figures depend on the U, and this method can leave a real Mott insulator metallic.", "These are the figures of the magnetic order that is given, and can change much with that order.", "The remaining notes are on the crystal's structure and ground state.", "Nearly all the compounds of Cm from which the hull is built are copies of like elements' compounds, so a missing competing phase is likelier than usual.", "r²SCAN+U can choose the wrong magnetic order, or give one to a crystal that really has none."], "caution": "The crystal's structure or ground state is in some doubt; see the notes after the results.", "structure": {"cell": {"a": 8.319}, "sites": [["Ba", "8c", 0.25, 0.25, 0.25], ["Fe", "4a", 0, 0, 0], ["Cm", "4b", 0.5, 0.5, 0.5], ["O", "24e", 0.2375, 0, 0]], "relaxed_in": "r²SCAN+U (U = 2.5 eV on Fe)", "starting_structure": "a guess, made by putting other elements into another crystal's structure, with its cell estimated from like compounds, by learned potentials and a fit to DFT's volumes"}, "values": {"plasma_frequency_eV": 2.23, "rms_fermi_velocity_1e5_m_per_s": 3.76, "resistivity_times_mean_free_path_1e-16_ohm_m2": 41.3, "spin_polarisation_of_current_percent": 100}, "ground_state": {"method": "r²SCAN+U", "program": "dft", "energy_above_hull_meV_per_atom": 0, "magnetic_order": "ferromagnetic"}, "notes_on_the_results": {"notes": ["The mean plasma frequency is 2.23 eV for the majority spin and 0.00 eV for the minority spin, which add in squares. In these sums the two spins have 0.19 and 0.00 states per eV and atom. With one relaxation time, the current's spin polarisation is 100%, in favour of the majority spin.", "The remaining notes are on the crystal's structure and ground state.", "The crystal comes out as a metal with its U, which suits insulators: a U favours moments, and an order of charges or orbitals that would open a gap can be missed."]}, "run_times": {"this_property": ["r²SCAN+U single point with band energies, 7 runs (10 atoms, 864 k-points, spin-polarised): from 12 s (bands at 56 k-points) to 41 s (bands at 320 k-points) on 16 vCPUs (Intel Xeon), summing to 3.1 min.", "BoltzTraP2, band interpolation and Boltzmann transport, 4 runs (10 atoms, 3 bands): from 4 s (29 irreducible k-points) to 7 s (328 irreducible k-points) on 4 vCPUs (AMD EPYC), summing to 19 s.", "Together these used 51 vCPU-minutes."]}}